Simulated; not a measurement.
{"formula": "Ti3Sn2O10", "space_group": "Cmm2", "property": "vacancy", "of": {"defect": "Ti vacancy", "site": ["Ti", "2b", 0, 0.5, 0.0917], "charge": 0}, "method": {"name": "r²SCAN supercell, relaxed in a fixed cell", "program": "dft", "known_error": "In 25 pure metals the vacancy's energy was 0.3 eV from the measured one on average and up to 1.1 eV off, and five vacancies other than O's in compounds with a gap were 0.2 to 1.1 eV too low; no alloy or metallic compound was checked, and of magnetic compounds only two oxides, whose O vacancies were 0.3 and 0.9 eV too high."}, "notes": ["Those differ slightly, which adds to the error of any difference between the runs, and can by itself fail a check.", "It is in a supercell of 120 atoms that repeats every 9.3 Å.", "In the compound the chemical potential of Ti is at most its element's, and wherever it is lower, the vacancy costs less by as much.", "Only the neutral defect was calculated, though in a crystal with a gap a charged one may cost less.", "An element's sites are numbered in the order in which the structure lists them.", "The values leave out spin–orbit coupling.", "The remaining notes are on the crystal's structure and ground state.", "The gap in r²SCAN is typically 20 to 30% too narrow, by our tests."], "caution": "Some of these results are doubtful; see the notes after them.", "structure": {"cell": {"a": 6.591, "b": 6.597, "c": 15.296}, "sites": [["Ti", "2a", 0, 0, 0], ["Ti", "2a", 0, 0, 0.192], ["Ti", "2a", 0, 0, 0.3916], ["Ti", "2a", 0, 0, 0.591], ["Ti", "2b", 0, 0.5, 0.0917], ["Ti", "2b", 0, 0.5, 0.6894], ["Sn", "2a", 0, 0, 0.791], ["Sn", "2b", 0, 0.5, 0.2893], ["Sn", "2b", 0, 0.5, 0.4926], ["Sn", "2b", 0, 0.5, 0.8946], ["O", "4d", 0.297, 0, 0.3909], ["O", "4d", 0.2999, 0, 0.1869], ["O", "4d", 0.2999, 0, 0.5951], ["O", "4d", 0.3011, 0, 0.9993], ["O", "4d", 0.3088, 0, 0.7879], ["O", "4e", 0, 0.1876, 0.2906], ["O", "4e", 0, 0.1877, 0.4907], ["O", "4e", 0, 0.1913, 0.8978], ["O", "4e", 0, 0.1941, 0.0935], ["O", "4e", 0, 0.1994, 0.6858]], "relaxed_in": "r²SCAN", "starting_structure": "a calculated one from the Materials Project"}, "values": {"formation_energy_with_its_atom_put_in_its_element_eV": 13.94, "the_same_with_no_atom_moved_eV": 17.09, "element_as": "ω-Ti (space group P6/mmm, lower in r²SCAN than its usual form)", "change_of_net_moment_muB": 2.0}, "ground_state": {"method": "r²SCAN", "program": "dft", "energy_above_hull_meV_per_atom": 36, "magnetic_order": "none"}, "notes_on_the_results": {"notes": ["Of the sites that DFT relaxed, the cheapest is Ti5.", "Relaxing moves the nearest atoms: 6 O by between 0.88 Å inwards and 0.24 Å outwards. That counts only the distance from the site, and the whole move is up to 1.34 Å. The distances that shorten by 0.4 Å or more, to under 3.6 Å, are 1 O–O from 2.80 to 1.22 Å, 1 O–Ti from 4.12 to 3.27 Å, 1 O–Sn from 3.65 to 2.97 Å, 1 O–Ti from 4.15 to 3.40 Å, 1 O–O from 2.80 to 2.33 Å, 1 O–O from 3.38 to 2.81 Å and 2 more, which may include new bonds.", "The crystal's gap in r²SCAN is 2.20 eV, and the vacancy leaves 1.0 empty states in it, about 0.9 eV above the valence band, and 1.0 empty states in it, about 1.2 eV above the valence band.", "Many real oxides, nitrides and halides trap a hole on one or two anions beside a cation's vacancy, and a functional without exact exchange tends to spread it. So such a vacancy's empty levels may lie much deeper in the gap, and nothing here shows that it is a shallow acceptor.", "The vacancy is set against the supercell relaxed without it, which lies 0.04 eV under the undistorted crystal. A learned potential (PET-OMat) gave DFT its first guesses. It also pushed the atoms around this vacancy to look for other minima, and the lowest that it reached in that way led DFT to a higher form. 27 further starting structures for DFT, on three of the sites, had a new bond or two between the vacancy's anions, or one anion moved into the empty site. Those gave no clearly lower form. The lowest form with a new pair of O that had no moment was also relaxed with spin started on those atoms. As that spin died, it was relaxed again with its net moment held at first. That gave the lowest form. Such a starting structure might lower another site too. Such a search can miss a still lower form. Also relaxed: Ti2 from a starting structure with an anion in the empty site, 0.23 eV higher (its largest move is O's 1.81 Å, its shortest new contact is O–O at 1.41 Å and its highest filled level lies about 0.4 eV above the valence band); Ti5 from a starting structure with an anion in the empty site, 0.28 eV higher (its largest move is O's 1.57 Å, its shortest new contact is O–O at 1.45 Å and its highest filled level lies about 0.5 eV above the valence band); Ti5 from a starting structure with an anion in the empty site, 0.39 eV higher (its largest move is O's 1.66 Å and its shortest new contact is O–O at 1.35 Å); Ti2 from a pushed guess, 0.48 eV higher; Ti2 from a starting structure with an anion in the empty site, 0.48 eV higher; Ti5 from a pushed guess, 0.57 eV higher; Ti5 from a starting structure with an anion in the empty site, 0.68 eV higher; Ti5 from a starting structure with bonded anions, 0.74 eV higher; Ti2 from a starting structure with bonded anions, 0.77 eV higher; Ti5 from a starting structure with bonded anions, 0.79 eV higher; Ti1 from a pushed guess, 0.86 eV higher; Ti2 from a starting structure with bonded anions, 0.86 eV higher; and 22 more. Part of that comparison is only on the relaxation's coarser k-points. A further site was relaxed only with that potential, which can't rule out Ti3."]}, "run_times": {"this_property": ["The learned potential PET-OMat, relaxations of a supercell with a vacancy (119 atoms, 6 defect positions): 6.9 min on 16 vCPUs (AMD EPYC).", "r²SCAN relaxation in a fixed cell, 53 runs (119 atoms, 4 k-points): from 20 s (8 steps) to 4.0 min (spin-polarised, 15 steps) on 16 vCPUs, summing to 85 min.", "r²SCAN single point, 80 runs (119 atoms): from 10 s (4 k-points) to 3.5 min (4 k-points, spin-polarised) on 16 vCPUs, summing to 85 min.", "r²SCAN single point (30 atoms, 64 k-points): 25 s on 4 vCPUs (AMD EPYC 9R45).", "r²SCAN single point, 5 runs: from 11 s (30 atoms, 16 k-points) to 13 min (119 atoms, 4 k-points, spin-polarised) on 4 vCPUs (Intel Xeon), summing to 31 min.", "r²SCAN single point (119 atoms, 16 k-points, spin-polarised): 3.4 min on 16 vCPUs (Intel Xeon).", "r²SCAN single point, 19 runs (119 atoms, 4 k-points, spin-polarised): 70 s to 7.4 min each on 16 vCPUs, summing to 88 min.", "r²SCAN relaxation in a fixed cell, 5 runs (119 atoms, 4 k-points, spin-polarised): from 35 s to 2.7 min (both of those: 2 steps) on 16 vCPUs (Intel Xeon), summing to 8.1 min.", "r²SCAN relaxation in a fixed cell (120 atoms, 4 k-points, 10 steps): 4.0 min on 4 vCPUs (Intel Xeon).", "Together these used 76 vCPU-hours.", "Its runs, timed or not, include those on the perfect crystal, but not any shared ones behind its element's energy."]}}